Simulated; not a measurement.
{"formula": "Sr2AgNpO6", "space_group": "C2/m", "property": "electric field gradients and quadrupole couplings", "method": {"name": "r²SCAN", "program": "dft", "known_error": "In our tests on 74 crystals, none a known magnet or with a U, 83 quadrupole couplings lay typically 10% from the measured ones, but small ones can be far off, and in four salts with nearly degenerate d orbitals Fe's Mössbauer splittings were mostly 1.6 to 3 times too large."}, "notes": ["The gradients are for atoms at rest. Vzz is the tensor's principal value of largest size. A coupling is the size of eQVzz/h, for the isotope's tabulated quadrupole moment Q (Stone, IAEA, INDC(NDS)-0833, 2021). A site's number counts its element's sites in the structure's order.", "Spin–orbit coupling is left out, which can move the gradients at and beside Np. In our tests it moved some heavy elements' by next to nothing, and Bi's in Bi₂Se₃ by over half.", "The gradients are those of the magnetic state, whose order, uneven filling of the orbitals or slight distortion can give a site a gradient or an asymmetry that the structure's symmetry forbids. Where it makes a site's atoms differ, the largest is given. An NQR line leaves out the hyperfine field of that order, which would split it.", "The remaining notes are on the crystal's structure and ground state.", "A partly filled 5f shell has several states in r²SCAN, and a calculation can end in one that is up to 0.1 eV per atom above the lowest, with another gap and another ranking of the magnetic orders.", "The ground state's moments on neptunium are the spins alone, without the orbital moments that spin–orbit coupling brings. The real moments on neptunium, and their order, may be quite different, or they may vanish.", "r²SCAN puts the filled 5f levels of neptunium too high and the empty ones too low, so the real gap may be much wider than r²SCAN's, as it was by 1.5 to 2 eV in our tests of three dioxides.", "r²SCAN can choose the wrong magnetic order, or give one to a crystal that really has none."], "values": {"sites": {"Ag": {"Vzz_1e21_V_per_m2": 2.9, "asymmetry": 0.69}, "Sr": {"Vzz_1e21_V_per_m2": -4.59, "asymmetry": 0.25, "isotope": "87Sr", "quadrupole_coupling_size_MHz": 33.9, "highest_NQR_line_MHz": 5.62}, "Np": {"Vzz_1e21_V_per_m2": null}, "O1": {"Vzz_1e21_V_per_m2": 2.58, "asymmetry": 0.61, "Vzz_axis": "towards a neighbouring Np", "isotope": "17O", "quadrupole_coupling_size_MHz": 1.6, "highest_NQR_line_MHz": 0.45}, "O2": {"Vzz_1e21_V_per_m2": 6.75, "asymmetry": 0.13, "Vzz_axis": "towards a neighbouring Ag", "isotope": "17O", "quadrupole_coupling_size_MHz": 4.18, "highest_NQR_line_MHz": 1.25}}}, "structure": {"cell": {"a": 10.745, "b": 5.763, "c": 5.822, "beta": 123.21}, "sites": [["Ag", "2a", 0, 0, 0], ["Sr", "4i", 0.2518, 0, 0.7241], ["Np", "2d", 0, 0.5, 0.5], ["O", "4i", 0.292, 0, 0.1837], ["O", "8j", 0.0635, 0.2506, 0.3183]], "relaxed_in": "r²SCAN", "starting_structure": "a calculated one from the Alexandria database"}, "ground_state": {"method": "r²SCAN", "program": "dft", "energy_above_hull_meV_per_atom": 48, "magnetic_order": "antiferromagnetic"}, "notes_on_the_results": {"notes": ["In 10²¹ V/m², Vzz comes out as −24.7 (asymmetry 0.64) at Np. That isn't given as a value, since the f shell may be partly filled, and this calculation can't be relied on for which of its orbitals are filled.", "By Löwdin's projections, O1's p orbital along the axis of Vzz holds 1.51 electrons, and the two across it 1.62 each on average; O2's p orbital along the axis of Vzz holds 1.51 electrons, and the two across it 1.68 each on average. These counts move charge from anions to cations, so they compare only between sites with like neighbours, and to about 0.03 electron. In our tests an imbalance of under 0.2 electron followed the gradient poorly."]}, "run_times": {"this_property": ["r²SCAN single point with electric field gradients (20 atoms, 150 k-points, spin-polarised): 59 s on 16 vCPUs (Intel Xeon).", "r²SCAN single point (20 atoms, 150 k-points, spin-polarised): 57 s on 16 vCPUs (Intel Xeon).", "Together these used 31 vCPU-minutes."]}}